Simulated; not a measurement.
{"formula": "RbRhUSe3", "space_group": "Cmcm", "property": "Bader charges", "method": {"name": "r²SCAN+rVV10, with Bader's analysis of the density", "program": "our DFT code", "known_error": "In our tests on over 100 crystals, our DFT code's and VASP's mean charges of an element differed by 0.01 e in the median, and by about 0.3 e at most, in perchlorates, where our DFT code's match a calculation with all the electrons."}, "notes": ["Sites are numbered by element in the order of the structure's list, and are given only where an element's atoms differ by 0.05 e or more.", "A Bader charge is not an oxidation state: in a salt it's usually smaller, and in an alloy it also counts how the atoms share the space.", "Our own script averages the atoms' charges, and gives any maximum of the density on a bond between two like atoms of a non-metal or metalloid to those atoms.", "Electrons between the atoms, as in an electride, count as an atom's unless the density has a maximum there.", "The values leave out spin–orbit coupling.", "The remaining notes are on the crystal's structure and ground state.", "A partly filled 5f shell has several states in r²SCAN, and a calculation can end in one that is up to 0.1 eV per atom above the lowest, with another gap and another ranking of the magnetic orders.", "The ground state's moments on uranium are the spins alone, without the orbital moments that spin–orbit coupling brings. The real moments on uranium, and their order, may be quite different, or they may vanish.", "r²SCAN puts the filled 5f levels of uranium too high and the empty ones too low, which can close a gap.", "r²SCAN+rVV10 can give a metal moments that are too large, or that the real one lacks, and can choose the wrong order."], "caution": "The crystal's structure or ground state is in some doubt; see the notes after the results.", "structure": {"cell": {"a": 3.823, "b": 15.72, "c": 10.404}, "sites": [["Rb", "4c", 0, 0.2544, 0.25], ["Rh", "4c", 0, 0.5293, 0.25], ["U", "4a", 0, 0, 0], ["Se", "4c", 0, 0.933, 0.25], ["Se", "8f", 0, 0.3727, 0.5569]], "relaxed_in": "r²SCAN+rVV10", "starting_structure": "a calculated one from the Alexandria database"}, "values": {"mean_charges_e": {"Rb": 0.8, "Rh": -0.14, "U": 1.84, "Se": -0.83}, "charges_of_unlike_sites_e": {"Se1": -0.67, "Se2": -0.92}, "mean_basin_volumes_Å3": {"Rb": 26.5, "Rh": 19.6, "U": 19.3, "Se": 30.3}}, "ground_state": {"method": "r²SCAN+rVV10", "program": "our DFT code", "energy_above_hull_meV_per_atom": 39, "magnetic_order": "antiferromagnetic", "kind_of_order_is_decided_in_this_method": false}, "notes_on_the_results": {"notes": ["The remaining notes are on the crystal's structure and ground state.", "The magnetic order is undecided, since the lowest states are too close to rank with confidence."]}, "run_times": {"this_property": ["Our DFT code, r²SCAN+rVV10 single point with Bader charges (24 atoms, 160 k-points, spin-polarised): 2.6 min on 16 vCPUs (AMD EPYC)."]}}